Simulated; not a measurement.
{"formula": "Mg3Au2", "space_group": "I4/mmm", "property": "plasma frequency and Fermi velocity", "method": {"name": "r²SCAN", "program": "The DFT code and BoltzTraP2 26.3.1", "known_error": "In our tests on 28 metals, its plasma frequencies missed the measured ones by 13% in the median and were mostly too high, most of all in the magnets Fe and FeSn, at 1.7 and 2.6 times the measured."}, "notes": ["BoltzTraP2 interpolated the bands from 212 irreducible k-points. The sums over the Fermi surface are at 300 K, without spin–orbit coupling. The plasma frequency is Drude's, unscreened. All electrons are taken to have one mean free path λ, which isn't calculated. Correlations that make electrons heavier are left out."], "caution": "The crystal's structure or ground state is in some doubt; see the notes after the results.", "values": {"plasma_frequency_eV": 7.68, "rms_fermi_velocity_1e5_m_per_s": 12.4, "resistivity_times_mean_free_path_1e-16_ohm_m2": 10.8, "lowest_plasma_frequency_eV": 7.44, "highest_plasma_frequency_eV": 7.8, "resistivity_times_mean_free_path_along_best_axis_1e-16_ohm_m2": 10.5, "resistivity_times_mean_free_path_along_worst_axis_1e-16_ohm_m2": 11.5}, "structure": {"cell": {"a": 3.397, "c": 15.782}, "sites": [["Mg", "2a", 0, 0, 0], ["Mg", "4e", 0, 0, 0.19], ["Au", "4e", 0, 0, 0.3979]], "relaxed_in": "r²SCAN", "starting_structure": "a calculated one from the Alexandria database"}, "ground_state": {"method": "r²SCAN", "program": "dft", "energy_above_hull_meV_per_atom": 47, "magnetic_order": "none"}, "notes_on_the_results": {"notes": ["The plasma frequency is 7.80 eV in the ab plane and 7.44 along c, with a root mean square of 7.68. On their own k-mesh, these sums have 0.27 states per eV and atom at the Fermi level.", "The resistivity times λ is 10.5 × 10⁻¹⁶ Ω m² in the ab plane and 11.5 along c, with a harmonic mean of 10.8.", "The remaining notes are on the crystal's structure and ground state.", "Another structure of this formula, one from Alexandria in space group P-3m1, lies 34 meV per atom below the crystal."]}, "run_times": {"this_property": ["r²SCAN single point with band energies, 3 runs (5 atoms, 512 k-points): from 15 s (bands at 87 k-points) to 27 s (bands at 320 k-points) on 4 vCPUs (Intel Xeon), summing to 64 s.", "BoltzTraP2, band interpolation and Boltzmann transport, 2 runs (5 atoms, 4 bands): 9 s (87 irreducible k-points) and 9 s (212 irreducible k-points) on 4 vCPUs (AMD EPYC).", "Together these used 5.5 vCPU-minutes."]}}